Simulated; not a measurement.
{"formula": "KZnAlF6", "space_group": "Pnma", "property": "electric field gradients and quadrupole couplings", "method": {"name": "r²SCAN", "program": "dft", "known_error": "In our tests on 74 crystals, 83 quadrupole couplings of various elements lay typically 10% from the measured ones, and within 25% four times in five, though small ones can be far off."}, "notes": ["The gradients are for atoms at rest. Vzz is the tensor's principal value of largest size. A coupling is the size of eQVzz/h, for the isotope's tabulated quadrupole moment Q (Stone, IAEA, INDC(NDS)-0833, 2021). A site's number counts its element's sites in the structure's order.", "The remaining notes are on the crystal's structure and ground state.", "The gap of a halide in r²SCAN is typically 25 to 35% too narrow, by our tests."], "caution": "Some of these results are doubtful; see the notes after them.", "values": {"sites": {"K": {"Vzz_1e21_V_per_m2": -1.05, "asymmetry": 0.77, "isotope": "39K", "quadrupole_coupling_size_MHz": 1.53, "highest_NQR_line_MHz": 0.839}, "Zn": {"Vzz_1e21_V_per_m2": -5.34, "asymmetry": 0.59, "isotope": "67Zn", "quadrupole_coupling_size_MHz": 15.8, "highest_NQR_line_MHz": 4.46}, "Al": {"Vzz_1e21_V_per_m2": 1.34, "asymmetry": 0.21, "Vzz_axis": "towards a neighbouring F", "isotope": "27Al", "quadrupole_coupling_size_MHz": 4.76, "highest_NQR_line_MHz": 1.41}, "F1": {"Vzz_1e21_V_per_m2": 9.85, "asymmetry": 0.16}, "F2": {"Vzz_1e21_V_per_m2": 7.81, "asymmetry": 0.82}, "F3": {"Vzz_1e21_V_per_m2": 6.31, "asymmetry": 0.86}, "F4": {"Vzz_1e21_V_per_m2": 7.32, "asymmetry": 0.53}}}, "structure": {"cell": {"a": 6.815, "b": 7.013, "c": 9.671}, "sites": [["K", "4c", 0.0106, 0.25, 0.3814], ["Zn", "4c", 0.1921, 0.25, 0.7299], ["Al", "4a", 0, 0, 0], ["F", "4c", 0.0646, 0.25, 0.0181], ["F", "4c", 0.425, 0.25, 0.844], ["F", "8d", 0.1103, 0.5036, 0.8315], ["F", "8d", 0.2337, 0.5591, 0.075]], "relaxed_in": "r²SCAN", "starting_structure": "a calculated one from the Open Quantum Materials Database"}, "ground_state": {"method": "r²SCAN", "program": "dft", "energy_above_hull_meV_per_atom": 0, "magnetic_order": "none"}, "notes_on_the_results": {"notes": ["By Löwdin's projections, Al's p orbital along the axis of Vzz holds 0.37 electrons, and the two across it 0.38 each on average. These counts move charge from anions to cations, so they compare only between sites with like neighbours, and to about 0.03 electron. In our tests an imbalance of under 0.2 electron followed the gradient poorly.", "Where the asymmetry is near 1, Vzz's sign and axis say little.", "The remaining notes are on the crystal's structure and ground state.", "The crystal's relaxation began in space group P2_1/c with 36 atoms in the primitive cell, and ended within 0.03 Å of the higher symmetry of space group Pnma."]}, "run_times": {"this_property": ["r²SCAN single point with electric field gradients (36 atoms, 96 k-points): 17 s on 16 vCPUs (Intel Xeon).", "r²SCAN single point (36 atoms, 96 k-points): 24 s on 16 vCPUs (Intel Xeon).", "Together these used 11 vCPU-minutes."]}}